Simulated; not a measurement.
{"material": "amorphous Al₄₈La₃₄Hf₁₈ oxynitride with 48% N", "family": "amorphous high-κ oxides", "design": {"base": "Al", "second": "Hf", "second_percent": 18, "third": "La", "third_percent": 34, "fourth": null, "fourth_percent": 0, "nitrogen": 48}, "nominal_atomic_percent": {"Al": 21.03, "Hf": 7.89, "La": 14.9, "N": 26.97, "O": 29.22}, "method": "One cell of this glass, which learned potentials quenched from the melt and DFT then relaxed. One cell's values scatter about the glass's. Springs kept the hot anions from pairing. So fast a quench leaves more disorder than a real glass has, and the composition may really crystallise or unmix. VASP then calculated the cells in r²SCAN+rVV10 at one k-point, without spin. A cell counts as relaxed if no force is over 0.15 eV/Å. A learned potential proposes how the ions follow a strain or a field, and directions in which it slides are pinned. That can leave one cell's modulus a fifth too high. The moduli are Voigt's averages, an upper bound. Neighbours are counted within 1.32 times the cation's usual distance to its three nearest anions, and their means are over the cations. The mean bond length averages each kind of bond's median. The formation energy is from the elements' crystals and molecules, whose runs had their own cutoff and k-meshes, with no correction. The electrons' responses are plain r²SCAN's. The spectrum is of independent electrons on a finer mesh, with the empty bands raised by HSE06's shift. Tauc's line is fitted where α is 30,000 to 200,000 per cm, and no gap is given where it ends well below the cells' lowest transitions. The index is at 633 nm, from ε∞ in a finite field, with that spectrum's dispersion.", "check_against_measurements": {"summary": "Against measurements on dense films and bulk glasses of oxides and oxynitrides, this method's mean error, and its root-mean-square error in a change, were: density 1% low and 5% (45 cases); Young's modulus 18% low and 21% (29 cases); index 1% high and 3% (34 cases); dielectric constant κ 3% low and 37% (76 cases); Tauc gap 13% low and 23% (31 cases, and 1 with no value). Over amorphous materials of all sorts, they were 1% high and 2% for 50 bond lengths, and 1% high and 13% for 53 coordination numbers. No formation energy or thermal conductivity was compared.", "properties": {"density": {"bar": "met", "least_change_taken_as_resolved": "12%"}, "Young's modulus": {"bar": "missed, with an error in a change of 21% (23% among films), against a bar of 11% and 64% for predicting no change", "least_change_taken_as_resolved": "26%"}, "refractive index": {"bar": "missed, with an error in a change of 4.1% among films, against a bar of 3.5% and 19% for predicting no change", "least_change_taken_as_resolved": "7%"}, "dielectric constant κ": {"bar": "missed, with an error in a change of 37% (45% among films), against a bar of 15% and 90% for predicting no change", "least_change_taken_as_resolved": "57%"}, "Tauc gap": {"bar": "missed, with an error in a change of 23%, against a bar of 9% and 39% for predicting no change", "least_change_taken_as_resolved": "26%"}, "mean bond length": {"bar": "missed, with an error in a change of 2.7% among films, against a bar of 2% and 22% for predicting no change", "least_change_taken_as_resolved": "4%"}, "mean coordination number": {"bar": "missed, with an error in a change of 13% (15% among films), against a bar of 10% and 69% for predicting no change", "least_change_taken_as_resolved": "17%"}}}, "known_limit": "In the comparison with measurements, five of nine films with much La or Zr had a calculated κ of 1.6 to 1.8 times the measured one, though two of LaLuO₃ had a third too little. So a rise in κ that comes from adding either may not be real.", "atoms_in_the_cell": {"Al": 21, "Hf": 7, "La": 15, "N": 26, "O": 29}, "density_g_per_cm3": 5.709, "youngs_modulus_gpa": 115.78, "mean_coordination": 5.233, "mean_bond_length_angstrom": 2.219, "formation_energy_ev_per_atom": -2.513, "bulk_modulus_gpa": 87.328, "shear_modulus_gpa": 45.261, "failures": [], "structure_from_the_learned_potential": {"cubic_cell_side_angstrom": 11.122, "positions_angstrom": {"Al": [[6.52, 9.458, 7.52], [6.496, 3.855, 4.344], [7.645, 2.09, 10.636], [2.692, 1.941, 0.289], [2.02, 6.197, 2.528], [3.596, 2.178, 8.981], [9.752, 1.394, 8.531], [7.674, 4.121, 1.525], [0.595, 8.445, 5.815], [8.778, 3.349, 6.487], [0.906, 3.109, 9.419], [5.804, 6.97, 5.306], [7.858, 10.506, 9.705], [10.317, 9.503, 8.837], [2.788, 5.129, 10.427], [3.148, 8.459, 4.141], [7.124, 11.052, 1.567], [5.694, 6.986, 9.718], [2.701, 2.686, 6.659], [4.08, 10.784, 2.31], [3.868, 4.856, 4.871]], "Hf": [[5.459, 4.192, 10.358], [8.941, 8.689, 6.361], [5.203, 2.499, 2.134], [6.674, 1.451, 7.442], [1.384, 0.173, 3.844], [6.727, 9.58, 4.411], [8.613, 4.479, 9.47]], "La": [[10.506, 0.85, 0.717], [4.681, 9.947, 10.305], [1.413, 8.568, 0.595], [10.981, 4.992, 0.655], [10.806, 5.984, 7.848], [4.571, 1.081, 5.041], [0.884, 3.393, 4.215], [8.634, 7.694, 0.129], [8.778, 1.315, 4.374], [5.703, 6.662, 2.218], [1.87, 10.91, 7.696], [6.152, 4.741, 7.299], [9.101, 5.834, 4.008], [3.216, 7.242, 7.782], [9.956, 9.138, 3.113]], "N": [[8.644, 10.081, 4.952], [8.703, 4.914, 7.412], [6.981, 2.967, 5.866], [6.093, 10.846, 6.214], [6.98, 8.151, 6.1], [3.619, 3.336, 10.494], [2.163, 1.405, 5.359], [1.892, 2.214, 8.202], [10.237, 7.511, 5.189], [4.482, 2.267, 7.327], [5.822, 4.278, 1.203], [2.077, 6.098, 0.69], [6.716, 5.671, 4.371], [0.096, 8.471, 7.595], [9.821, 6.018, 9.93], [5.844, 11.094, 2.961], [6.714, 2.938, 9.223], [0.95, 2.538, 0.081], [8.724, 3.42, 0.237], [4.53, 6.018, 6.199], [8.816, 0.853, 10.024], [3.447, 1.387, 1.9], [8.452, 9.317, 8.395], [4.76, 3.338, 3.987], [4.29, 5.821, 9.524], [8.777, 1.57, 7.032]], "O": [[1.378, 4.889, 9.311], [4.933, 8.141, 4.173], [10.321, 3.095, 8.885], [7.545, 8.409, 2.909], [10.946, 0.061, 8.519], [1.966, 7.915, 2.96], [3.684, 9.538, 1.169], [0.482, 10.035, 5.006], [8.745, 0.122, 2.223], [6.341, 10.906, 8.82], [10.471, 9.346, 10.585], [10.463, 7.488, 1.535], [2.366, 8.22, 5.725], [11.006, 1.484, 3.368], [8.222, 5.769, 1.791], [0.541, 5.253, 2.98], [5.485, 8.281, 8.503], [2.832, 9.194, 9.053], [9.845, 3.619, 5.062], [7.266, 9.956, 0.16], [3.226, 10.255, 3.823], [3.31, 0.766, 10.058], [5.968, 7.661, 0.148], [0.696, 10.39, 2.051], [2.444, 4.219, 5.802], [6.515, 1.437, 0.743], [6.937, 5.724, 9.613], [3.438, 5.75, 3.434], [7.483, 3.116, 3.021]]}}, "structure_relaxed_by_dft": {"cubic_cell_side_angstrom": 11.121, "positions_angstrom": {"Al": [[6.526, 9.441, 7.514], [6.475, 3.845, 4.333], [7.634, 2.089, 10.644], [2.692, 1.915, 0.312], [2.001, 6.211, 2.529], [3.607, 2.161, 8.997], [9.747, 1.407, 8.533], [7.668, 4.112, 1.529], [0.611, 8.479, 5.801], [8.769, 3.345, 6.458], [0.912, 3.105, 9.417], [5.803, 6.975, 5.313], [7.824, 10.502, 9.715], [10.291, 9.525, 8.855], [2.789, 5.118, 10.442], [3.156, 8.478, 4.155], [7.12, 11.068, 1.566], [5.692, 6.963, 9.682], [2.719, 2.676, 6.667], [4.115, 10.775, 2.323], [3.849, 4.86, 4.866]], "Hf": [[5.461, 4.198, 10.361], [8.976, 8.725, 6.375], [5.181, 2.528, 2.124], [6.693, 1.425, 7.462], [1.439, 0.21, 3.802], [6.748, 9.561, 4.388], [8.607, 4.452, 9.445]], "La": [[10.509, 0.859, 0.694], [4.666, 9.899, 10.297], [1.429, 8.569, 0.572], [10.955, 4.985, 0.659], [10.788, 5.995, 7.843], [4.595, 1.075, 5.047], [0.87, 3.418, 4.244], [8.621, 7.696, 0.148], [8.768, 1.323, 4.355], [5.69, 6.686, 2.209], [1.843, 10.896, 7.713], [6.142, 4.717, 7.262], [9.072, 5.871, 4.029], [3.169, 7.181, 7.786], [10.015, 9.16, 3.112]], "N": [[8.657, 10.084, 4.929], [8.714, 4.906, 7.394], [6.99, 2.933, 5.836], [6.107, 10.826, 6.227], [7.014, 8.142, 6.084], [3.632, 3.316, 10.529], [2.185, 1.417, 5.352], [1.906, 2.205, 8.208], [10.254, 7.542, 5.176], [4.512, 2.258, 7.346], [5.821, 4.31, 1.206], [2.082, 6.102, 0.694], [6.685, 5.659, 4.371], [0.044, 8.542, 7.561], [9.798, 6.019, 9.914], [5.874, 11.098, 2.978], [6.734, 2.947, 9.223], [0.959, 2.545, 0.089], [8.73, 3.411, 0.244], [4.519, 6.025, 6.202], [8.784, 0.858, 10.003], [3.433, 1.362, 1.938], [8.435, 9.322, 8.411], [4.732, 3.35, 3.989], [4.277, 5.806, 9.522], [8.791, 1.574, 7.021]], "O": [[1.39, 4.879, 9.316], [4.94, 8.144, 4.184], [10.321, 3.098, 8.91], [7.552, 8.391, 2.88], [10.942, 0.085, 8.584], [1.965, 7.926, 2.979], [3.741, 9.508, 1.198], [0.536, 10.048, 4.954], [8.755, 0.128, 2.199], [6.32, 10.902, 8.826], [10.46, 9.351, 10.593], [10.472, 7.485, 1.532], [2.381, 8.256, 5.749], [11.033, 1.507, 3.362], [8.254, 5.745, 1.799], [0.529, 5.257, 2.966], [5.472, 8.265, 8.484], [2.756, 9.122, 9.135], [9.815, 3.649, 5.026], [7.228, 9.966, 0.169], [3.262, 10.262, 3.837], [3.323, 0.746, 10.077], [5.989, 7.623, 0.118], [0.73, 10.412, 2.004], [2.443, 4.227, 5.834], [6.499, 1.451, 0.751], [6.918, 5.693, 9.56], [3.415, 5.751, 3.434], [7.416, 3.079, 2.997]]}}, "run_times": ["melt and quench on the learned potential PET-MAD-S 1.6 (with VASP's single points, to correct its pressure), 6 runs (96 to 98 atoms): 6,146 to 6,464 s each on 4 vCPUs (AMD EPYC).", "r²SCAN+rVV10 relaxation in VASP, 6 runs (96 to 98 atoms): 490 to 7,045 s each on 16 vCPUs (AMD EPYC, Intel Xeon).", "r²SCAN response to a field in VASP, 4 runs (96 to 98 atoms): 1,227 to 2,451 s each on 16 vCPUs (AMD EPYC, Intel Xeon).", "r²SCAN+rVV10 force constants in VASP, 4 runs (96 to 98 atoms): 745 to 885 s each on 16 vCPUs (AMD EPYC, Intel Xeon).", "r²SCAN+rVV10 elastic constants in VASP, 6 runs (96 to 98 atoms): 841 to 1,847 s each on 16 vCPUs (AMD EPYC, Intel Xeon).", "HSE06 levels in VASP, 4 runs (96 to 98 atoms): 215 to 323 s each on 16 vCPUs (AMD EPYC, Intel Xeon).", "r²SCAN optical spectrum in VASP, 4 runs (96 to 98 atoms): 524 to 1,201 s each on 16 vCPUs (AMD EPYC, Intel Xeon)."]}